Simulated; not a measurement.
{"formula": "Ca2VO3(AsO4)", "space_group": "Cm", "property": "infrared spectrum", "method": {"name": "r²SCAN, from the harmonic vibrations at Γ and the Born charges", "program": "dft", "known_error": "In our tests of r²SCAN on 200 measured infrared and Raman lines of 41 crystals, half of the frequencies were within 1.6% and nine in ten within 7%, soft ones worst, but no intensity was compared with a measurement."}, "notes": ["By symmetry, the optical modes are 17A′ + 13A″, seen in both Raman and infrared spectra.", "Only a few kinds of bond are examined in naming a mode's motion, so it may also stretch others.", "The lines are at their harmonic, transverse frequencies. Stability away from Γ wasn't calculated. Intensities are areas, averaged over directions and for a mole of the formula as it's written. A relative one has the largest as 100. Brackets give the direction of the field that is absorbed. Only the main shares of the kinetic energy are given.", "The remaining notes are on the crystal's structure and ground state.", "In our tests on thirteen oxides of pentavalent V, the gap in r²SCAN was from 13% narrower than the measured one to 30% wider, and more often wider."], "caution": "Some of these results are doubtful; see the notes after them.", "values": {"infrared_active_lines": 30, "strongest_line_cm-1": 840, "its_intensity_km_per_mol": 1846, "total_intensity_km_per_mol": 8513, "highest_polar_longitudinal_frequency_cm-1": 992, "lines": [{"frequency_cm-1": 110, "symmetry": "A″ (∥ b)", "relative_intensity": 3, "raman_active": true, "kinetic_energy": "O 82%, Ca 15%"}, {"frequency_cm-1": 111, "symmetry": "A′ (⊥ b)", "relative_intensity": 2, "raman_active": true, "kinetic_energy": "O 95%"}, {"frequency_cm-1": 124, "symmetry": "A″ (∥ b)", "relative_intensity": 0, "raman_active": true, "kinetic_energy": "Ca 36%, O 33%, V 16%"}, {"frequency_cm-1": 142, "symmetry": "A″ (∥ b)", "relative_intensity": 0, "raman_active": true, "kinetic_energy": "O 56%, Ca 39%"}, {"frequency_cm-1": 151, "symmetry": "A′ (⊥ b)", "relative_intensity": 0, "raman_active": true, "kinetic_energy": "O 41%, Ca 22%, As 20%"}, {"frequency_cm-1": 169, "symmetry": "A″ (∥ b)", "relative_intensity": 1, "raman_active": true, "kinetic_energy": "O 97%"}, {"frequency_cm-1": 204, "symmetry": "A′ (⊥ b)", "relative_intensity": 18, "raman_active": true, "kinetic_energy": "Ca 70%"}, {"frequency_cm-1": 206, "symmetry": "A″ (∥ b)", "relative_intensity": 0, "raman_active": true, "kinetic_energy": "Ca 64%, O 27%"}, {"frequency_cm-1": 237, "symmetry": "A′ (⊥ b)", "relative_intensity": 23, "raman_active": true, "kinetic_energy": "Ca 55%, O 28%"}, {"frequency_cm-1": 253, "symmetry": "A′ (⊥ b)", "relative_intensity": 0, "raman_active": true, "kinetic_energy": "Ca 57%, O 31%"}, {"frequency_cm-1": 285, "symmetry": "A″ (∥ b)", "relative_intensity": 18, "raman_active": true, "kinetic_energy": "Ca 51%, O 32%, V 15%"}, {"frequency_cm-1": 287, "symmetry": "A′ (⊥ b)", "relative_intensity": 0, "raman_active": true, "kinetic_energy": "O 76%"}, {"frequency_cm-1": 291, "symmetry": "A″ (∥ b)", "relative_intensity": 2, "raman_active": true, "kinetic_energy": "Ca 54%, O 33%"}, {"frequency_cm-1": 311, "symmetry": "A′ (⊥ b)", "relative_intensity": 15, "raman_active": true, "kinetic_energy": "O 78%"}, {"frequency_cm-1": 317, "symmetry": "A′ (⊥ b)", "relative_intensity": 5, "raman_active": true, "kinetic_energy": "O 72%, V 17%"}, {"frequency_cm-1": 329, "symmetry": "A″ (∥ b)", "relative_intensity": 0, "raman_active": true, "kinetic_energy": "O 91%"}, {"frequency_cm-1": 345, "symmetry": "A′ (⊥ b)", "relative_intensity": 4, "raman_active": true, "kinetic_energy": "O 67%, As 16%"}, {"frequency_cm-1": 370, "symmetry": "A′ (⊥ b)", "relative_intensity": 2, "raman_active": true, "kinetic_energy": "O 76%"}, {"frequency_cm-1": 372, "symmetry": "A″ (∥ b)", "relative_intensity": 3, "raman_active": true, "kinetic_energy": "O 91%"}, {"frequency_cm-1": 398, "symmetry": "A′ (⊥ b)", "relative_intensity": 42, "raman_active": true, "kinetic_energy": "O 83%"}, {"frequency_cm-1": 403, "symmetry": "A″ (∥ b)", "relative_intensity": 8, "raman_active": true, "kinetic_energy": "O 82%"}, {"frequency_cm-1": 440, "symmetry": "A″ (∥ b)", "relative_intensity": 4, "raman_active": true, "kinetic_energy": "O 95%"}, {"frequency_cm-1": 464, "symmetry": "A′ (⊥ b)", "relative_intensity": 3, "raman_active": true, "kinetic_energy": "O 47%, V 28%, As 24%"}, {"frequency_cm-1": 789, "symmetry": "A′ (⊥ b)", "relative_intensity": 80, "raman_active": true, "kinetic_energy": "O 88%", "motion": "stretches As–O and V–O"}, {"frequency_cm-1": 830, "symmetry": "A″ (∥ b)", "relative_intensity": 90, "raman_active": true, "kinetic_energy": "O 73%, V 16%", "motion": "stretches As–O and V–O"}, {"frequency_cm-1": 840, "symmetry": "A′ (⊥ b)", "relative_intensity": 100, "raman_active": true, "kinetic_energy": "O 68%, V 29%", "motion": "stretches V–O"}, {"frequency_cm-1": 858, "symmetry": "A′ (⊥ b)", "relative_intensity": 5, "raman_active": true, "kinetic_energy": "O 79%", "motion": "stretches As–O"}, {"frequency_cm-1": 867, "symmetry": "A″ (∥ b)", "relative_intensity": 3, "raman_active": true, "kinetic_energy": "O 72%, V 18%", "motion": "stretches V–O and As–O"}, {"frequency_cm-1": 892, "symmetry": "A′ (⊥ b)", "relative_intensity": 8, "raman_active": true, "kinetic_energy": "O 89%"}, {"frequency_cm-1": 937, "symmetry": "A′ (⊥ b)", "relative_intensity": 22, "raman_active": true, "kinetic_energy": "O 99%", "motion": "stretches V–O and As–O"}]}, "structure": {"cell": {"a": 7.16, "b": 9.282, "c": 4.926, "beta": 101.98}, "sites": [["Ca", "4b", 0, 0.1941, 0], ["V", "2a", 0.281, 0, 0.5876], ["As", "2a", 0.731, 0, 0.408], ["O", "2a", 0.1169, 0, 0.2874], ["O", "2a", 0.5083, 0, 0.4936], ["O", "2a", 0.8846, 0, 0.713], ["O", "4b", 0.2392, 0.3496, 0.2229], ["O", "4b", 0.2633, 0.1491, 0.777]], "relaxed_in": "r²SCAN", "starting_structure": "a calculated one from the Open Quantum Materials Database"}, "ground_state": {"method": "r²SCAN", "program": "dft", "energy_above_hull_meV_per_atom": 0, "magnetic_order": "none"}, "notes_on_the_results": {"notes": ["The second strongest line, at 830 cm⁻¹, is 90% as strong as the strongest, so a small error could make them change places.", "The Born charges, as means over directions and each element's atoms, are 2.62 for Ca, 3.81 for V, 3.96 for As and −1.86 for O. A line's dipole needn't follow from the mean Born charges, since their principal values run from 3.45 to 4.98 for As and from −4.91 to −0.72 for O."]}, "run_times": {"this_property": ["r²SCAN DFPT Γ-point phonons, permittivity and Born charges with their ground state (11 atoms, 60 k-points, further k-points of its own for the field's response): 29 s on 16 vCPUs (AMD EPYC)."]}}